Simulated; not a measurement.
{"formula": "Mn3NbO8", "space_group": "Cc", "property": "electric field gradients and quadrupole couplings", "method": {"name": "r²SCAN+U (U = 1.7 eV on Mn)", "program": "dft", "known_error": "In our tests on 74 crystals, none a known magnet or with a U, 83 quadrupole couplings lay typically 10% from the measured ones, but small ones can be far off, and in four salts with nearly degenerate d orbitals Fe's Mössbauer splittings were mostly 1.6 to 3 times too large."}, "notes": ["The gradients are for atoms at rest. Vzz is the tensor's principal value of largest size. A coupling is the size of eQVzz/h, for the isotope's tabulated quadrupole moment Q (Stone, IAEA, INDC(NDS)-0833, 2021). A site's number counts its element's sites in the structure's order.", "The remaining notes are on the crystal's structure and ground state.", "In our tests on oxides, the gap in r²SCAN with a U missed measured ones by 0.5 eV on average, and was about as often too wide as too narrow.", "r²SCAN+U can choose the wrong magnetic order, or give one to a crystal that really has none."], "caution": "Some of these results are doubtful; see the notes after them.", "values": {"sites": {"Mn1": {"Vzz_1e21_V_per_m2": 4.3, "asymmetry": 0.63, "isotope": "55Mn", "quadrupole_coupling_size_MHz": 34.3, "highest_NQR_line_MHz": 9.65}, "Mn2": {"Vzz_1e21_V_per_m2": 3.19, "asymmetry": 0.72, "isotope": "55Mn", "quadrupole_coupling_size_MHz": 25.5, "highest_NQR_line_MHz": 7.06}, "Mn3": {"Vzz_1e21_V_per_m2": 2.42, "asymmetry": 0.93, "isotope": "55Mn", "quadrupole_coupling_size_MHz": 19.3, "highest_NQR_line_MHz": 5.16}, "Nb": {"Vzz_1e21_V_per_m2": -11.2, "asymmetry": 0.1, "Vzz_axis": "towards a neighbouring O", "isotope": "93Nb", "quadrupole_coupling_size_MHz": 86.4, "highest_NQR_line_MHz": 14.4}, "O1": {"Vzz_1e21_V_per_m2": -5.29, "asymmetry": 0.03, "isotope": "17O", "quadrupole_coupling_size_MHz": 3.27, "highest_NQR_line_MHz": 0.982}, "O2": {"Vzz_1e21_V_per_m2": -6.97, "asymmetry": 0.55, "isotope": "17O", "quadrupole_coupling_size_MHz": 4.31, "highest_NQR_line_MHz": 1.23}, "O3": {"Vzz_1e21_V_per_m2": 6.98, "asymmetry": 0.26, "isotope": "17O", "quadrupole_coupling_size_MHz": 4.32, "highest_NQR_line_MHz": 1.28}, "O4": {"Vzz_1e21_V_per_m2": -3.91, "asymmetry": 0.45, "isotope": "17O", "quadrupole_coupling_size_MHz": 2.42, "highest_NQR_line_MHz": 0.7}, "O5": {"Vzz_1e21_V_per_m2": -5.24, "asymmetry": 0.32, "isotope": "17O", "quadrupole_coupling_size_MHz": 3.25, "highest_NQR_line_MHz": 0.955}, "O6": {"Vzz_1e21_V_per_m2": -5.44, "asymmetry": 0.67, "isotope": "17O", "quadrupole_coupling_size_MHz": 3.36, "highest_NQR_line_MHz": 0.94}, "O7": {"Vzz_1e21_V_per_m2": 6.23, "asymmetry": 0.98, "isotope": "17O", "quadrupole_coupling_size_MHz": 3.85, "highest_NQR_line_MHz": 1.02}, "O8": {"Vzz_1e21_V_per_m2": -6.98, "asymmetry": 0.11, "isotope": "17O", "quadrupole_coupling_size_MHz": 4.32, "highest_NQR_line_MHz": 1.29}}}, "structure": {"cell": {"a": 5.881, "b": 9.875, "c": 9.25, "beta": 92.34}, "sites": [["Mn", "4a", 0, 0.0824, 0], ["Mn", "4a", 0.002, 0.4165, 0.5008], ["Mn", "4a", 0.255, 0.1712, 0.5026], ["Nb", "4a", 0.2453, 0.3386, 0.7839], ["O", "4a", 0.0037, 0.0852, 0.3838], ["O", "4a", 0.0328, 0.2563, 0.6139], ["O", "4a", 0.2203, 0.4825, 0.6299], ["O", "4a", 0.2439, 0.3355, 0.3989], ["O", "4a", 0.2575, 0.0017, 0.0954], ["O", "4a", 0.2672, 0.1692, 0.8778], ["O", "4a", 0.4627, 0.259, 0.6234], ["O", "4a", 0.4946, 0.0878, 0.3928]], "relaxed_in": "r²SCAN+U (U = 1.7 eV on Mn)", "starting_structure": "a calculated one from the Materials Project"}, "ground_state": {"method": "r²SCAN+U", "program": "dft", "energy_above_hull_meV_per_atom": 82, "magnetic_order": "antiferromagnetic"}, "notes_on_the_results": {"notes": ["Among the atoms of Nb, Vzz lies along 2 different directions.", "By Löwdin's projections, Nb's d orbitals hold 2.99 electrons, and dxy + dx²−y² − (dxz + dyz)/2 − dz² is −0.10, with z along the axis of Vzz. These counts move charge from anions to cations, so they compare only between sites with like neighbours, and to about 0.03 electron. A positive imbalance makes Vzz more positive, but uneven p orbitals, which aren't counted, often outweigh it.", "The gradients are those of the magnetic state, whose order, uneven filling of the orbitals or slight distortion can give a site a gradient or an asymmetry that the structure's symmetry forbids. Where it makes a site's atoms differ, the largest is given. Vzz runs from −3.91 to −3.76 at O4. An NQR line leaves out the hyperfine field of that order, which would split it.", "Where the asymmetry is near 1, Vzz's sign and axis say little.", "The remaining notes are on the crystal's structure and ground state.", "The electrons with a U may settle in several states, and this is the lowest that a search found in this cell."]}, "run_times": {"this_property": ["r²SCAN+U single point with electric field gradients (48 atoms, 90 k-points, spin-polarised): 7.0 min on 16 vCPUs (AMD EPYC).", "r²SCAN+U single point (48 atoms, 90 k-points, spin-polarised): 6.8 min on 16 vCPUs (AMD EPYC).", "Together these used 3.7 vCPU-hours."]}}